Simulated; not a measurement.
{"formula": "AgGaO2", "space_group": "R-3m", "property": "point defect", "of": {"defect": "interstitial Ag"}, "method": {"name": "r²SCAN supercell at one k-point, searched from several starting structures in PBEsol, corrected for its size, and set against HSE06's band edges", "program": "VASP 6.6.1, with our DFT code for the band edges and the permittivity, and pydefect 0.10.1 for the correction", "known_error": "This sort of defect wasn't checked systematically, but donors' levels deeper than 0.1 eV were 0.4 eV from measured ones on average, and anion vacancies' 0.6 eV; formation energies were 0.5 eV off for Schottky and Frenkel pairs, nearly all in halides, and a like calculation of neutral oxygen vacancies was 0.8 eV off."}, "notes": ["Charges from +3 to −1 were calculated, in a supercell of 72 atoms whose images lie 9.7 Å apart. There, at one mean-value k-point, away from Γ, VASP relaxed 15 defect structures with PBEsol, and then, with r²SCAN, the best at each charge that the defect held. A relaxation stops, often at its first step in the second functional, once it is predicted to gain under 4 meV more in the first or 8 meV in the second, and that gain is counted. One that runs out of steps may have up to 50 meV left. The size correction (after Kumagai and Oba) uses a static permittivity of 8.3 to 11.8 by axis.", "Where Ag has a partly filled d or f shell, its levels are less sure, since r²SCAN misplaces such a shell.", "Only its likeliest places were calculated, so a lower one may have been missed. Only the nearest neighbours are listed, so longer bonds may be left out.", "The remaining notes are on the crystal's structure and ground state.", "r²SCAN puts Cu's and Ag's filled d levels too high, so such a compound's gap is typically 0.8 to 1.5 eV too narrow, and can close."], "caution": "Some of these results are doubtful; see the notes after them.", "values": {"host_band_gap_eV": 2.02, "stable_charges": [1, 0], "transition_levels": [{"charges": "+1/0", "above_valence_band_eV": 1.98, "below_conduction_band_eV": 0.04, "kind": "shallow donor"}], "formation_energy_with_fermi_level_at_valence_band_top_eV": {"+1": 2.26, "0": 4.24}, "formation_energy_with_fermi_level_in_mid_gap_eV": 3.27, "growth_for_these_energies": {"chemical_potentials_from_elements_at_0_K_eV": {"Ag": 0.0}, "in_equilibrium_with": ["elemental Ag", "solid Ga₂O₃ from the Materials Project"]}}, "structure": {"cell": {"a": 2.984, "c": 18.626}, "sites": [["Ag", "3a", 0, 0, 0], ["Ga", "3b", 0, 0, 0.5], ["O", "6c", 0, 0, 0.1128]], "relaxed_in": "r²SCAN", "starting_structure": "a calculated one from the Open Quantum Materials Database"}, "ground_state": {"method": "r²SCAN", "program": "our DFT code", "energy_above_hull_meV_per_atom": 0, "magnetic_order": "none"}, "notes_on_the_results": {"notes": ["Aligned by the mean electrostatic potential, HSE06's valence-band top lies 0.67 eV below r²SCAN's, and its conduction-band bottom 0.26 eV above r²SCAN's, whose gap is 1.09 eV with the supercell's settings. Unless it is said below, a deep level stays put while those edges move, so its depth changes by that edge's shift.", "With r²SCAN, VASP also ran the states that are stable or nearly so in a larger supercell, of 140 atoms whose images lie 12.9 Å apart, but at a charge of 0, a carrier that was held in the first cell didn't stay localised there. So they all keep the first cell's energies, of which that state's is less sure than usual.", "The level (+1/0) is shallow: no deeper state of its electron was found by a search that began in PBEsol, and a hydrogen-like model with a calculated band mass of 0.36 free-electron masses binds it by roughly 0.044 eV.", "At a charge of +1, it has 1 O at 2.17 Å and 3 Ag at 2.47 to 2.56 Å, and one Ag atom has moved 1.3 Å away from it.", "By these energies the crystal can't form from O₂ at 1000 K and 1 bar (−1.10 eV for O), so the growth that needs the least of that gas is taken, whether or not it is the best.", "These numbers aren't settled, and are only for information. With the Fermi level at the valence-band top, the formation energy came out at 7.43 eV at a charge of −1."]}, "run_times": {"this_property": ["Our DFT code, r²SCAN single point (4 atoms, 256 k-points): 5 s on 4 vCPUs (AMD EPYC).", "Our DFT code, HSE06 single point with band energies (4 atoms, 432 k-points, bands at 1 k-point): 19 s on 16 vCPUs (AMD EPYC).", "Our DFT code, r²SCAN single point with band energies (4 atoms, 400 k-points, bands at 4 k-points): 6 s on 4 vCPUs (AMD EPYC).", "Our DFT code, r²SCAN DFPT Γ-point phonons, permittivity and Born charges with their ground state (4 atoms, 432 k-points, further k-points of its own for the field's response): 28 s on 4 vCPUs (AMD EPYC).", "pydefect, finite-size charge corrections, 15 runs: 2 s each on 4 vCPUs (Intel Xeon), summing to 30 s.", "Its runs, timed or not, include those on the perfect crystal, and any on an element, but not those behind its hull of competing phases."]}}